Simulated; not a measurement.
{"formula": "Zn2Si2As3P", "space_group": "C2", "property": "point defect", "of": {"defect": "C on P's site"}, "method": {"name": "HSE06 supercell at one k-point, with the atoms held where r²SCAN left them after a search in PBEsol, and corrected for its size", "program": "VASP 6.6.1, with our DFT code for the band gap and the permittivities, and pydefect 0.10.1 for the correction", "known_error": "Only two deep acceptors' levels were checked, which were 0.06 and 0.13 eV deeper than measured."}, "notes": ["Charges from +1 to −1 were calculated, in a supercell of 48 atoms whose images lie 10.3 Å apart. There, at one mean-value k-point, away from Γ, VASP relaxed eight defect structures with PBEsol, and then, with r²SCAN, the best at each charge that the defect held. A relaxation stops, often at its first step in the second functional, once it is predicted to gain under 4 meV more in the first or 8 meV in the second, and that gain is counted. One that runs out of steps may have up to 50 meV left. The size correction (after Kumagai and Oba) uses a static permittivity of 12.2 to 12.3 by axis.", "Only the nearest neighbours are listed, so longer bonds may be left out.", "A shallow level's depth isn't the hybrid's own, since the model takes its mass and permittivity from the study in r²SCAN.", "The remaining notes are on the crystal's structure and ground state.", "The gap in r²SCAN is typically 20 to 30% too narrow, by our tests."], "caution": "Some of these results are doubtful; see the notes after them.", "values": {"host_band_gap_eV": 1.79, "stable_charges": [0, -1], "transition_levels": [{"charges": "0/-1", "above_valence_band_eV": 0.03, "below_conduction_band_eV": 1.76, "kind": "shallow acceptor"}]}, "structure": {"cell": {"a": 12.112, "b": 5.557, "c": 5.537, "beta": 116.85}, "sites": [["Zn", "4c", 0.1212, 0, 0.8621], ["Si", "4c", 0.1232, 0.514, 0.3786], ["As", "2a", 0, 0.2726, 0], ["As", "4c", 0.2499, 0.7599, 0.2611], ["P", "2b", 0, 0.74, 0.5]], "relaxed_in": "r²SCAN", "starting_structure": "a calculated one from the Materials Project"}, "ground_state": {"method": "r²SCAN", "program": "our DFT code", "energy_above_hull_meV_per_atom": 4, "magnetic_order": "none"}, "notes_on_the_results": {"notes": ["VASP then ran HSE06 on two of the defect's structures and on the perfect cell, with the atoms held. Those are the states that were stable in r²SCAN or might become so, and the hybrid hasn't tested any other charge. The valence-band top is the perfect cell's highest level, moved by r²SCAN's step from its k-point to the true top, and the gap of 1.8 eV is HSE06's by our DFT code.", "As the Fermi level rises through the gap, the defect's charge goes from 0 to −1. (0/−1) is shallow: no deeper state of its hole was found, and a hydrogen-like model with a calculated band mass of 0.3 free-electron masses binds it by roughly 0.028 eV. No positive state was found to be stable in the gap.", "Counting from the valence-band top, the study from r²SCAN's energies, in the same gap, has (0/−1) shallow, about 0.028 eV from the valence-band top by a hydrogen-like model.", "At a charge of −1, it has 2 Si at 1.86 Å and 2 Zn at 2.08 Å, where P had 2 Si at 2.27 Å and 2 Zn at 2.37 Å.", "In HSE06 some of the charge is in a band at a charge of 0, so that state is left out.", "These further numbers aren't settled. A state at a charge of 0 isn't counted, since some of the charge is in a band. If it is counted, then by HSE06's own states, at 0 and −1, (0/−1) lies 0.09 eV above the valence-band top. The energy of so spread a hole depends on the cell. At its one k-point, the perfect crystal's highest filled level lies 0.19 eV below the valence-band top, and the hole gains up to 0.13 eV by exchange with itself."]}, "run_times": {"this_property": ["Our DFT code, r²SCAN single point (8 atoms, 60 k-points): 9 s on 4 vCPUs (AMD EPYC).", "Our DFT code, HSE06 single point with band energies (8 atoms, 5×5×5 k-mesh, bands at 3 k-points): 1.8 min on 16 vCPUs (AMD EPYC).", "Our DFT code, r²SCAN single point with band energies (8 atoms, 135 k-points, bands at 4 k-points): 13 s on 4 vCPUs (AMD EPYC).", "Our DFT code, r²SCAN DFPT Γ-point phonons, permittivity and Born charges with their ground state (8 atoms, 128 k-points, 9×9×9 k-mesh for the density and further k-points of its own for the field's response): 88 s on 16 vCPUs (AMD EPYC).", "pydefect, finite-size charge corrections, 8 runs: 2 s each on 4 vCPUs, summing to 16 s.", "Its runs, timed or not, include those on the perfect crystal, and the semilocal search for the defect's structures."]}}